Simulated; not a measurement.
{"property": "adsorption energy", "adsorbate": "H", "adsorbate_name": "hydrogen atom", "adsorbate_formula": "H", "surface": "bare Co(0001)", "series": ["Adsorption of single atoms on bare Co(0001), changing the element", "Adsorption of H on the close-packed faces of bare metals, changing the metal", "Adsorption of H on the metals, nitrides and oxides that meet in selective deposition, changing the surface"], "definition": "The energy of the slab with one adsorbate, less those of the relaxed clean slab and the free adsorbate, so that a negative one means binding. It has no zero-point, thermal or spin–orbit term.", "method": "Plane-wave PAW DFT, with a dipole correction and Gaussian smearing of 0.2 eV, extrapolated to none. r²SCAN+rVV10 relaxed the slabs at a cutoff of 570 eV with a shifted 2×2 mesh, and their energies are single points with a shifted 3×3 mesh. rev-vdW-DF2, vdW-DF2 and RPBE each relaxed the lowest structure and its references again, with no search of its own (so a looser form may be lower in it) and with the slab scaled to its own lattice, at 510 eV (570 for vdW-DF2). The free adsorbate is in a box, at Γ with 0.01 eV of smearing. The DFT code's cutoffs are the middle of a smooth edge, and its single points have its search for lower electronic states. Its runs with the adsorbate are spin-polarised, with a free moment.", "slab": "The slab was cut from the bulk crystal, with 4 atomic layers. The lowest 2 are held at the bulk's places. Its cell has 64 Co, and one adsorbate on one side, which is 1.19 per nm².", "search": "The learned potential PET-MAD with D3 and another learned potential proposed poses from 128 starts and 20 further moves. DFT took a few steps in 4 trials, and went on to relax 3. The search didn't look for reactions with the surface or for sites beneath it, which may lie lower. Starts were put in contact, so a barrier may lie between the gas and a structure here.", "known_errors": "Against 21 measured energies of atoms, CH₃, CO and NO on late transition metals, most at a higher coverage than ours, r²SCAN+rVV10 failed our check. It missed them by 0.55 eV on average (23% of their mean), always binding too strongly, and changes between like cases by 0.14 eV (38%). The other methods' errors in the energies were 20% in rev-vdW-DF2, 8% in vdW-DF2 and 8% in RPBE. For CO and NO alone r²SCAN+rVV10's error was 51%, and it put CO on another site on 4 of 5 metals where it is measured on top. Against the RPA on its own structures, on Cu, Ru, Mo and TiN, r²SCAN+rVV10 bound molecules more strongly by 0.42 eV on average (44%, in 38 cases), and atoms and radicals by 0.45 eV (12%, in 17). rev-vdW-DF2 did so by 21% and 13%. In 70 random cases, two searches that were at least as thorough as this one differed by over 0.05 eV in five (by up to 1.2 eV, or about 50%), and in a sixth only one of them found a minimum with the molecule whole. So a lower structure is missed in a few per cent or more. In 25 cases, 1.3 to 2 times the area moved the energy by 0.02 eV on average (1%), and 0.19 at most. On ten metallic faces two more held layers moved CO's and O's energies by 0.06 eV on average (2%), and by 0.13 at most.", "adsorption_energy_eV": {"r²SCAN+rVV10": -3.0, "rev-vdW-DF2": -2.94, "vdW-DF2": -2.67, "RPBE": -2.65}, "agreement": "The 4 functionals agree on the sign. They span 0.35 eV, or 12% of r²SCAN+rVV10's value.", "the_same_from_half_of_H2_eV": {"r²SCAN+rVV10": -0.67, "rev-vdW-DF2": -0.51, "vdW-DF2": -0.22, "RPBE": -0.36}, "in_r²SCAN+rVV10": {"geometry": {"about": "A bond here is a distance within 0.4 Å of the sum of two covalent radii, or 0.3 Å with H.", "binding": "It is bonded to 3 Co of the surface, in a hollow with an atom of the next layer beneath it.", "bonds_to_the_surface": {"adsorbate H to surface Co": {"ang": [1.74, 1.75, 1.75], "bond_index_ICOBI": [0.2, 0.2, 0.2]}}, "height_of_its_lowest_H_over_the_outermost_Co_ang": 1.04, "largest_move_in_the_slab_but_for_H_ang": {"Co": 0.05}, "shortest_distance_to_its_periodic_images_ang": 9.85}, "parts_of_the_energy_eV": {"straining_the_slab": 0.02, "joining_the_two_in_those_shapes": -3.02}, "rVV10's_term_within_the_whole_eV": -0.04, "bader_charges_e": {"net_on_the_adsorbate's_atoms": -0.36, "at_its_closest_bonds_before_and_after": {"surface Co": [-0.02, 0.08]}}, "work_function_clean_and_covered_eV": [5.11, 5.09], "d_band_centre_of_the_clean_site_from_the_fermi_level_eV": {"Co": -1.68}, "moments_muB": {"free_adsorbate": 1.0, "clean_slab": 114.54, "slab_with_the_adsorbate": 114.64, "of_which_on_the_adsorbate_by_hirshfeld": -0.01, "sum_of_the_slab's_atoms'_sizes_clean_and_covered": [114.6, 114.7]}, "vibrations": {"about": "Harmonic and unscaled. The slab is fixed. Modes against the surface are rough, and those under 100 cm⁻¹ aren't listed.", "adsorbed_per_cm": [1181, 905, 885], "change_of_zero_point_energy_on_adsorption_eV": 0.18}, "other_relaxed_structures": [{"binding": "It is bonded to 3 Co of the surface, in a hollow with no atom of the next layer beneath it.", "closest_bonds": ["adsorbate H to surface Co, 1.72 Å", "adsorbate H to surface Co, 1.73 Å"], "energy_from_the_same_zero_eV": -2.97}], "structure": {"about": "In Å, from the slab's nearest atom, with z along the outward normal.", "cell_ang": [[9.853, 0.0, 0.0], [-4.927, 8.533, 0.0], [0.0, 0.0, 23.0]], "adsorbate": ["H -1.24 0.71 1.00"], "nearest_atoms_of_the_slab": ["Co 0.00 0.00 0.00", "Co -1.24 2.14 -0.01", "Co -2.47 0.00 -0.01", "Co -1.24 0.72 -1.97", "Co 1.24 2.14 -0.04", "Co -1.24 -2.14 -0.04", "Co -3.71 2.14 -0.04", "Co -0.01 -1.41 -1.96", "Co 1.22 0.72 -1.96", "Co -0.02 2.85 -1.96", "Co -2.48 -1.41 -1.96", "Co -2.47 2.85 -1.96", "Co -3.71 0.72 -1.96"]}}, "as_the_other_functionals_relaxed_it": {"rev-vdW-DF2": {"lattice_longer_by_percent": 0.4, "bond_from_its_H_to_Co_ang": 1.75}, "vdW-DF2": {"lattice_longer_by_percent": 3.6, "bond_from_its_H_to_Co_ang": 1.78}, "RPBE": {"lattice_longer_by_percent": 2.0, "bond_from_its_H_to_Co_ang": 1.76}}, "orbital_levels_from_the_vacuum_eV": {"about": "An empty level within 1.2 eV of the vacuum is left out.", "r²SCAN+rVV10": {"free_adsorbate": {"highest_filled": -7.98}}}, "runs_below": "They are those on the slab with its adsorbate, and any that ran out of memory. The references' had like inputs, and are left out with their warnings. The first steps were stopped after six on purpose, which the DFT code can call a failure.", "run_times": ["relaxations with a learned potential, and not DFT, 2 runs (65 atoms): 1 to 4 s each on one shared H100.", "anneals by molecular dynamics, and relaxations with a learned potential, and not DFT (65 atoms): 42 s on one shared H100.", "search for poses with the learned potential PET-MAD-S 1.6.0 and D3 (65 atoms): 315 s on 16 vCPUs (AMD EPYC).", "r²SCAN+rVV10 first steps from several poses in the DFT code (65 atoms): 776 s on 8 vCPUs (AMD EPYC).", "r²SCAN+rVV10 relaxation (65 atoms): 180 s on 8 vCPUs (AMD EPYC).", "r²SCAN+rVV10 forces at displaced structures, for vibrations, in the DFT code (65 atoms): 499 s on 8 vCPUs (AMD EPYC).", "r²SCAN+rVV10 single point, 2 runs (65 atoms): 306 to 443 s each on 16 vCPUs (AMD EPYC).", "rev-vdW-DF2 relaxation (65 atoms): 75 s on 8 vCPUs (AMD EPYC).", "rev-vdW-DF2 single point (65 atoms): 99 s on 16 vCPUs (AMD EPYC).", "vdW-DF2 relaxation (65 atoms): 125 s on 8 vCPUs (AMD EPYC).", "vdW-DF2 single point (65 atoms): 179 s on 16 vCPUs (AMD EPYC).", "RPBE relaxation (65 atoms): 71 s on 8 vCPUs (AMD EPYC).", "RPBE single point (65 atoms): 98 s on 16 vCPUs (AMD EPYC)."]}